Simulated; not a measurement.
{"formula": "Tl2SrFeBr6", "space_group": "P-1", "property": "effective masses", "method": {"name": "r²SCAN+U+rVV10 without spin–orbit coupling or phonons, as the bare bands' conductivity masses, averaged over each edge's carriers at 300 K", "program": "The DFT code and BoltzTraP2 26.3.1"}, "notes": ["A carrier's mass is the harmonic mean over directions.", "The distance to the next band is the least at one k-point, among the states within 0.1 eV of the edge.", "Spin–orbit coupling on its heavy atoms can change the masses markedly.", "The moments are held in their order, which a real crystal may have lost at 300 K. Another order, even of nearly the same energy, can halve or double a heavy mass.", "Values are capped at 50 mₑ. A heavier mass is only rough, and the interpolation's noise can make it far too light.", "These masses can depend strongly on the U, and with the same U two codes differed by a quarter in one of our tests. Real carriers in such a crystal may hop as small polarons, which are left out.", "The remaining notes are on the crystal's structure and ground state.", "In our tests on five chlorides and bromides, the gap in r²SCAN with a U was up to 1.5 eV too narrow.", "r²SCAN+U+rVV10 can choose the wrong magnetic order, or give one to a crystal that really has none.", "With a U, an order of the d orbitals can distort a crystal far more than it really does."], "caution": "Some of these results are doubtful; see the notes after them.", "values": {"electron_mass_mₑ": 29, "electron_masses_by_direction_mₑ": {"at 8° from [111]": 16, "at 6° from [11−1]": 30, "at 17° from [1−10]": "over 50"}, "electron_density_of_states_mass_mₑ": 11, "effective_density_of_conduction_states_at_300_K_per_cm3": 9e+20, "distance_to_the_next_conduction_band_of_its_spin_eV": 0.04, "hole_mass_mₑ": 7.1, "hole_masses_by_direction_mₑ": {"at 3° from c": 2.6, "at 24° from the normal to the bc plane": 30, "at 15° from [1−10]": "over 50"}, "hole_density_of_states_mass_mₑ": 6.4, "effective_density_of_valence_states_at_300_K_per_cm3": 4.1e+20, "distance_to_the_next_valence_band_of_its_spin_eV": 0.25}, "structure": {"cell": {"a": 7.503, "b": 7.61, "c": 7.665, "alpha": 91.31, "beta": 118.99, "gamma": 117.16}, "sites": [["Tl", "2i", 0.4948, 0.7199, 0.2602], ["Sr", "1a", 0, 0, 0], ["Fe", "1g", 0, 0.5, 0.5], ["Br", "2i", 0.0282, 0.3438, 0.8122], ["Br", "2i", 0.0639, 0.8264, 0.6952], ["Br", "2i", 0.4742, 0.6958, 0.681]], "relaxed_in": "r²SCAN+U+rVV10 (U = 2.5 eV on Fe)", "starting_structure": "a calculated one from the Alexandria database"}, "ground_state": {"method": "r²SCAN+U+rVV10", "program": "dft", "energy_above_hull_meV_per_atom": 64, "magnetic_order": "antiferromagnetic"}, "notes_on_the_results": {"notes": ["Electrons: 16.5 mₑ at 8° from [111], 30.5 at 6° from [11−1] and 88 at 17° from [1−10], with a harmonic mean of 28.7. Their density-of-states mass, with all bands and valleys, is 10.9 mₑ. At the edge's own wavevector, the next band of its spin lies 0.09 eV higher. Among the states within 0.1 eV of the edge, that vertical distance falls to about 0.04 eV.", "Holes: 2.63 mₑ at 3° from c, 30.4 at 24° from the normal to the bc plane and 79 at 15° from [1−10], with a harmonic mean of 7.05. Their density-of-states mass, with all bands and valleys, is 6.42 mₑ. At the edge's own wavevector, the next band of its spin lies 0.41 eV lower. Among the states within 0.1 eV of the edge, that vertical distance falls to about 0.25 eV.", "The magnetic cell is twice as large as the crystal's primitive cell. That folds the bands, so the next band can be the same one, brought from another wavevector.", "The remaining notes are on the crystal's structure and ground state.", "The crystal's relaxation began in space group R-3 with 10 atoms in the primitive cell, and didn't keep that symmetry.", "The spins lie 7.5 Å or more apart and hardly couple, so they would be paramagnetic at all but the lowest temperatures."], "on_the_method": {"known_error": "We have no test on magnets or on bands as narrow as its electrons' and holes', whose masses depend strongly on the functional and the U, and whose real carriers often hop as small polarons."}}, "run_times": {"this_property": ["r²SCAN+U+rVV10 single point with band energies, 4 runs (20 atoms, 72 k-points, spin-polarised): from 79 s (bands at 52 k-points) to 3.3 min (bands at 320 k-points) on 16 vCPUs, summing to 8.4 min.", "BoltzTraP2, band interpolation and Boltzmann transport (20 atoms, 16 bands, 296 irreducible k-points): 3 s on 4 vCPUs (AMD EPYC).", "Together these used 2.3 vCPU-hours."]}}